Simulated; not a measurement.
{"step": "CHCCH* → CHC* + CH*", "face": "Ir(100)", "about": "Part of a network of reactions for the thermal atomic layer deposition of Ir on itself. The slab was cut from the crystal at rev-vdW-DF2's lattice (a = 3.859 Å), and is 7.7 Å thick, with its lowest 60% of atoms held. In rev-vdW-DF2 its surface energy is 22% above that of the lowest face that was tried, (111). In rev-vdW-DF2's tests of this slab with Cl, CO and an adatom, a finer k-mesh than the energies' moved an energy of adsorption by up to 0.009 eV (0.5%), a wider cell (where the site was the same) by 0.02 eV (0.9%), and more held layers by 0.06 eV (3.3%), where the percentages are of those energies' mean size. This face is as it was cut. A real clean Ir(100) takes on a denser, nearly hexagonal top layer, which many adsorbates undo, and which wasn't calculated.", "method": "Plane-wave PAW DFT in our DFT code. rev-vdW-DF2 made the structures and vibrations, from starts that learned potentials proposed, and r²SCAN+rVV10, optB88-vdW and RPBE are single points on those structures. optB88-vdW is close kin to rev-vdW-DF2, so their agreement shows little, and RPBE has no dispersion, so it binds large fragments too weakly. A star marks what is adsorbed. Each fragment is alone in its cell on a clean face, where a film that grows is crowded and rough. Energies are electronic, with no zero-point energy unless they say so. The slab is Ir80, with its lowest 48 atoms held, in a cell of 1.19 nm² by 22.5 Å, with a dipole correction. Its k-mesh is 2×2 shifted for structures and 3×3 shifted for energies, which are extrapolated from a Gaussian smearing of 0.2 eV. Each energy had a search for lower electronic states. rev-vdW-DF2's also tested for a magnet, and the other methods have spin only where it found one. Wavenumbers are with the slab held still, so by the reduced mass the stretch of a bond to one of its atoms is too low, by up to about half where that atom is much the lighter. Reactants and products are each at their lowest found, and apart, from runs that aren't among those timed here. Atoms count as bonded within 1.22 times the sum of their covalent radii plus 0.1 Å, and hollows of different stacking aren't told apart.", "search": "The learned potential PET-MAD began 18 scans and 40 guesses with the bonds half made, and refined the lowest, which it also tried at 24 other places. Another learned potential climbed from 32 copies of the lowest tops. DFT tried 2 of the lowest paths, and a lower one may exist. Moves between sites and conformers are taken to be faster than the step. One calculator jumped between all these structures, which is the likely cause of any warning on its trajectory's energy.", "known_errors": ["Against 15 barriers of small molecules on Ru, Rh, Ir and NiAl, derived from measurements (three are those of functionals that match molecular beams, one of them RPBE), the mean absolute error was 0.41 eV (46% of the mean size) in rev-vdW-DF2, 0.50 (55%) in r²SCAN+rVV10, 0.35 (39%) in optB88-vdW and 0.16 (18%) in RPBE. On average rev-vdW-DF2 put the 7 from the gas 0.56 eV (77%) too low, the 5 splittings on the surface 0.29 eV (31%) too low and the 3 recombinations 0.28 eV (22%) too high. In rev-vdW-DF2, 29 differences between them of over 0.2 eV (0.87 on average) were 58% off, and 86% had the right sign. So rev-vdW-DF2 missed our pass mark (0.2 eV and 25%, with differences under 50% off and 85% right in sign). RPBE met it. Trends between faces are barely tested. No measured case had a halogen, a precursor or a large ligand, or was on Mo or a silicide.", "A random 162 steps were searched again on PET-MAD alone, about three times as hard and from another seed. In rev-vdW-DF2 its top was over 0.1 eV lower (about 14% of a typical barrier) in 24, and that much higher in 11. Only 10 of the lower ones were converged saddles that lead to the products, and those were at most 0.5 eV lower.", "As a test of the program alone, VASP made r²SCAN+rVV10 single points on the same structures for 1099 steps of smaller fragments without spin. Its barriers differed from our DFT code's by a mean 0.004 eV (0.6% of their mean size), and by at most 0.03."], "outcome": "The top is a saddle that was converged on DFT's forces, with a negative curvature along its mode. DFT relaxations from its two sides gave the structures before and after it. Those could stop at 0.05 eV/Å, so either may be a shelf and no true minimum.", "top_above_the_reactants_eV": {"rev-vdW-DF2": 0.97, "r²SCAN+rVV10": 1.0, "optB88-vdW": 1.04, "RPBE": 1.0, "range": "0.07 eV, 7% of their mean size (0.07 eV without RPBE)"}, "reaction_energy_eV": {"rev-vdW-DF2": -0.79, "r²SCAN+rVV10": -0.91, "optB88-vdW": -0.72, "RPBE": -0.77, "range": "0.19 eV, 24% of their mean size (0.19 eV without RPBE)", "signs": "agree"}, "rates": {"about": "By transition-state theory, at kT/h over the highest in free energy of the top and the two sides, with no tunnelling, diffusion or count of equivalent paths. Where two fragments meet, a constant is per site, and is to be multiplied by both coverages. The adsorbate's atoms vibrate harmonically on a rigid slab, with imaginary modes and those under 50 cm⁻¹ raised to that, which understates the entropy of what is loosely bound.", "°C": [200, 300, 400], "forward": {"rev-vdW-DF2_zero_point_change_to_the_top_eV": -0.07, "rev-vdW-DF2_prefactor_over_the_top_at_300_°C_per_s": "5.7e+12", "log10_rate_constant_per_s": {"rev-vdW-DF2": [3.1, 4.8, 6.1], "r²SCAN+rVV10": [2.8, 4.5, 5.8], "optB88-vdW": [2.3, 4.2, 5.5], "RPBE": [2.7, 4.5, 5.8], "range": [0.8, 0.6, 0.6], "range_without_RPBE": [0.8, 0.6, 0.6]}}, "backward": {"rev-vdW-DF2_zero_point_change_to_the_top_eV": 0.0, "rev-vdW-DF2_prefactor_over_the_top_at_300_°C_per_s": "5.4e+12", "log10_rate_constant_per_s": {"rev-vdW-DF2": [-6.0, -2.7, -0.4], "r²SCAN+rVV10": [-7.6, -4.0, -1.5], "optB88-vdW": [-6.0, -2.8, -0.4], "RPBE": [-6.2, -2.9, -0.5], "range": [1.6, 1.3, 1.1], "range_without_RPBE": [1.6, 1.3, 1.1]}}}, "in_rev-vdW-DF2": {"apart": {"CHCCH*": "C to 2 Ir (×3)", "CH*": "C to 4 Ir", "CHC*": "C to 2 Ir (×2)"}, "along_the_path": {"before": {"eV_against_the_top_on_the_structures_mesh": -0.97, "parting_C1–C3_Å": 1.35, "bonded": "C to 2 Ir (×3)"}, "top": {"eV_against_the_top_on_the_structures_mesh": 0.0, "parting_C1–C3_Å": 1.75, "bonded": "C to 4 Ir; C to 2 Ir (×2)"}, "after": {"eV_against_the_top_on_the_structures_mesh": -1.2, "parting_C1–C3_Å": 2.78, "bonded": "C to 4 Ir (×2); C to 2 Ir"}}, "at_the_top": {"bonds_to_the_slab_Å": {"C1–Ir(s)": [2.12, 2.12, 2.46, 2.46], "C3–Ir(s)": [1.98, 1.98], "C4–Ir(s)": [2.12, 2.12]}, "own_bonds_Å": {"C1–H2": 1.09, "C1–C3": 1.75, "C3–C4": 1.43, "C4–H5": 1.1}, "bader_charge_e": -0.61, "bader_charges_e": {"C1": -0.36, "H2": 0.11, "C3": -0.26, "C4": -0.21, "H5": 0.1}, "work_function_eV": {"clean": 5.81, "with_it": 5.34}, "d_band_centre_of_the_bonded_atoms_when_clean_eV": -2.02, "largest_move_of_a_slab_atom_Å": 0.17, "wavenumbers_cm-1": "519i 235 336 361 497 512 527 538 698 827 887 1003 1105 3035 3039", "structure_Å": "C1 0.00 0.00 1.26; H2 0.00 -0.31 2.31; C3 0.00 1.75 1.27; C4 0.00 3.16 1.56; H5 0.00 3.59 2.57; Ir(s) -1.36 -1.63 0.02; Ir(s) -1.45 1.06 0.13; Ir(s) 1.36 -1.63 0.02; Ir(s) 1.46 1.05 0.13; Ir(s) -1.36 3.83 0.07; Ir(s) 1.36 3.83 0.07"}}, "run_times": ["a search for a fragment's poses with the learned potential PET-MAD (85 atoms): 716 s on 16 vCPUs (Intel Xeon).", "a search for a step's saddles with the learned potential PET-MAD (85 atoms): 811 s on 16 vCPUs (AMD EPYC).", "rev-vdW-DF2 search for a saddle and its ends in our DFT code, with the learned potential PET-MAD choosing the steps (85 atoms): 960 s on 16 vCPUs (AMD EPYC).", "rev-vdW-DF2 relaxation of a slab in our DFT code (80 atoms): 58 s on 16 vCPUs (Intel Xeon).", "rev-vdW-DF2 single point on a slab in our DFT code, with a search for lower electronic states, 3 runs (80 to 85 atoms): 42 to 414 s each on 16 vCPUs (AMD EPYC).", "r²SCAN+rVV10 single point on a slab in our DFT code, with a search for lower electronic states, 2 runs (80 to 85 atoms): 184 to 492 s each on 16 vCPUs (AMD EPYC, Intel Xeon).", "optB88-vdW single point on a slab in our DFT code, with a search for lower electronic states, 2 runs (80 to 85 atoms): 89 to 99 s each on 16 vCPUs (AMD EPYC, Intel Xeon).", "RPBE single point on a slab in our DFT code, with a search for lower electronic states, 2 runs (80 to 85 atoms): 84 to 100 s each on 16 vCPUs (AMD EPYC, Intel Xeon).", "searches for saddles and their ends with a learned potential, and not DFT (85 atoms): 9 s on one shared H100.", "rev-vdW-DF2 force constants of an adsorbate by finite differences in our DFT code (85 atoms): 1,178 s on 16 vCPUs (Intel Xeon)."]}